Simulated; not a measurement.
{"material": "monolayer MoS₂ on PdBi₂", "family": "contacts to monolayer semiconductors", "design": {"channel": "MoS2", "contact": "PdBi2", "face": null}, "system": "monolayer MoS₂ on PdBi₂", "channel": "MoS₂", "contact": "PdBi₂", "contact_structure": "β", "contact_face": "(001)", "method": "One unstrained sheet on a slab of the contact, relaxed in r²SCAN+rVV10 by our DFT code, with 0.1 eV of Gaussian smearing, from a structure that the learned potential PET-MAD had chosen and relaxed. The free sheet's HSE06 band edges, with spin–orbit shifts from r²SCAN in VASP, are placed by the electrostatic potential at the sheet's innermost atoms. The values are the cells' weighted mean.", "check_against_measurements": {"summary": "Against published spectra of 18 monolayers on clean conductors (such as those of Bruix et al.), hole barriers were 0.20 eV off (root mean square, and 0.64 at worst), and the change from one channel to another 0.13 eV off, while three monolayer transistors' electron barriers (Xing et al. and Liu et al.) were 0.16 to 0.63 eV under the calculated ones. The change from one contact to another is much less sure: in those spectra it was 0.23 eV off, no better than predicting no change (0.20), and in devices, mostly of thicker flakes that were calculated as one sheet, it was 0.34 eV off against 0.42, a gain that rests on one laboratory's series, with only 5 of 14 large calculated changes measured at half their size or more. One more measured contact gave no result, as its relaxation didn't settle. A later comparison, with one spectrum each of MoSSe, WSSe, PtTe₂, phosphorene, arsenene and PbI₂ (such as that of Sakano et al.), was worse: their hole barriers were 0.38 eV off (0.73 for phosphorene), and a change of channel 0.41 eV, against 0.73 for predicting none. Beyond those, only the dichalcogenides of Mo and W, PtSe₂, InSe and GaSe were compared. The other properties, the metallic compounds and most of the other contacts weren't.", "properties": {"electron barrier": {"bar": "missed, with an error of 0.23 eV in a change of contact in spectra, against 0.20 for predicting no change, though it met the bar in devices and, over all the spectra, for a change of channel", "least_change_taken_as_resolved": "0.45 eV"}, "hole barrier": {"bar": "missed, with an error of 0.23 eV in a change of contact in spectra, against 0.20 for predicting no change, though it met the bar in devices and, over all the spectra, for a change of channel", "least_change_taken_as_resolved": "0.45 eV"}}, "failed": {"a barrier's change between two contacts, against spectra": "an error in a change of 0.23 eV, against a bar of 0.40 and 0.20 for predicting no change, though it beat that against devices"}}, "limits": "This is an ideal, clean and static contact to an undoped sheet, unlike a metal that is evaporated straight onto one. The free sheet's edges are moved rigidly, which leaves out the contact's screening of the gap and the mixing of their states. Barriers read from transistors can be far lower. Only pure Fe, Co and Ni have spin, and no charge density wave is looked for. The sheet can shift one thin slab's work function by up to about 0.3 eV.", "definitions": "The electron barrier is the sheet's conduction edge less the Fermi level, and the hole barrier the Fermi level less its valence edge. The spacing is between the two facing planes of atoms. The work of separation parts the two without letting either relax.", "free_sheet": {"structure": "2H", "lattice_A": [3.172, 3.172], "ionisation_energy_eV": 6.305, "electron_affinity_eV": 4.228}, "values": {"electron_barrier_eV": 0.235, "hole_barrier_eV": 1.843, "work_function_of_slab_underside_eV": 3.806, "vacuum_level_change_on_adding_sheet_eV": 0.672, "rigid_work_of_separation_J_per_m2": 0.375, "spacing_between_outer_planes_A": 3.395}, "cells": [{"contact_thickness": "2 layers", "contact_strains": [0.0192, -0.0295], "area_A2": 156.87, "weight": 0.482, "values": {"electron_barrier_eV": 0.241, "hole_barrier_eV": 1.836, "work_function_of_slab_underside_eV": 3.807, "vacuum_level_change_on_adding_sheet_eV": 0.678, "rigid_work_of_separation_J_per_m2": 0.374, "spacing_between_outer_planes_A": 3.408}, "largest_force_eV_per_A": 0.014, "structure_from_learned_potential": {"cell_A": [[-9.517, 0.0, 0.0], [-3.172, -16.484, 0.0], [0.0, 0.0, 30.782]], "symbols": ["Mo", "S", "S", "Mo", "S", "S", "Mo", "S", "S", "Mo", "S", "S", "Mo", "S", "S", "Mo", "S", "S", "Mo", "S", "S", "Mo", "S", "S", "Mo", "S", "S", "Mo", "S", "S", "Mo", "S", "S", "Mo", "S", "S", "Mo", "S", "S", "Mo", "S", "S", "Mo", "S", "S", "Mo", "S", "S", "Mo", "S", "S", "Mo", "S", "S", "Bi", "Bi", "Bi", "Bi", "Bi", "Bi", "Bi", "Bi", "Bi", "Bi", "Bi", "Bi", "Bi", "Bi", "Pd", "Pd", "Pd", "Pd", "Pd", "Pd", "Pd", "Pd", "Pd", "Pd", "Pd", "Pd", "Pd", "Pd", "Bi", "Bi", "Bi", "Bi", "Bi", "Bi", "Bi", "Bi", "Bi", "Bi", "Bi", "Bi", "Bi", "Bi", "Bi", "Bi", "Bi", "Bi", "Bi", "Bi", "Bi", "Bi", "Bi", "Bi", "Bi", "Bi", "Bi", "Bi", "Pd", "Pd", "Pd", "Pd", "Pd", "Pd", "Pd", "Pd", "Pd", "Pd", "Pd", "Pd", "Pd", "Pd", "Bi", "Bi", "Bi", "Bi", "Bi", "Bi", "Bi", "Bi", "Bi", "Bi", "Bi", "Bi", "Bi", "Bi"], "positions_A": [[-18.142, -20.064, 22.209], [-18.142, -18.234, 23.77], [-18.14, -18.231, 20.659], [-14.97, -20.061, 22.216], [-14.973, -18.23, 23.775], [-14.966, -18.224, 20.666], [-16.556, -17.314, 22.214], [-16.558, -15.485, 23.774], [-16.554, -15.479, 20.662], [-11.798, -20.062, 22.215], [-11.797, -18.232, 23.775], [-11.8, -18.229, 20.666], [-13.384, -17.313, 22.22], [-13.386, -15.483, 23.78], [-13.382, -15.478, 20.671], [-14.971, -14.566, 22.218], [-14.974, -12.735, 23.776], [-14.966, -12.73, 20.665], [-16.557, -11.819, 22.214], [-16.556, -9.988, 23.772], [-16.557, -9.986, 20.66], [-10.211, -17.317, 22.215], [-10.209, -15.485, 23.776], [-10.212, -15.485, 20.666], [-11.798, -14.568, 22.224], [-11.798, -12.735, 23.782], [-11.795, -12.739, 20.675], [-13.384, -11.82, 22.222], [-13.386, -9.986, 23.778], [-13.378, -9.99, 20.669], [-14.97, -9.072, 22.214], [-14.972, -7.24, 23.769], [-14.965, -7.241, 20.657], [-8.625, -14.568, 22.216], [-8.623, -12.736, 23.775], [-8.628, -12.736, 20.665], [-10.211, -11.822, 22.222], [-10.21, -9.986, 23.778], [-10.213, -9.993, 20.67], [-11.797, -9.074, 22.221], [-11.8, -7.238, 23.776], [-11.793, -7.244, 20.669], [-13.383, -6.325, 22.213], [-13.387, -4.494, 23.77], [-13.378, -4.492, 20.66], [-8.626, -9.073, 22.216], [-8.623, -7.24, 23.772], [-8.63, -7.242, 20.662], [-10.212, -6.326, 22.217], [-10.212, -4.493, 23.775], [-10.214, -4.492, 20.667], [-7.04, -6.327, 22.209], [-7.038, -4.496, 23.768], [-7.042, -4.495, 20.656], [-2.936, -11.804, 17.307], [-5.409, -14.067, 17.237], [-2.728, -7.107, 17.167], [-5.198, -9.405, 17.3], [-7.683, -11.728, 17.191], [-10.19, -14.188, 17.25], [0.019, 0.032, 17.304], [-2.474, -2.343, 17.168], [-4.983, -4.765, 17.242], [-7.453, -7.018, 17.268], [-9.956, -9.417, 17.157], [-4.753, -0.041, 17.187], [-7.24, -2.379, 17.286], [-9.704, -4.654, 17.191], [-2.911, -9.538, 15.493], [-5.222, -11.682, 15.5], [-2.614, -4.729, 15.481], [-5.163, -7.136, 15.464], [-7.472, -9.316, 15.486], [-10.15, -11.855, 15.519], [-3.027, -14.128, 15.512], [-2.282, 0.071, 15.511], [-4.936, -2.453, 15.486], [-7.295, -4.689, 15.46], [-9.768, -7.012, 15.482], [-7.8, -14.129, 15.522], [-7.2, -0.092, 15.502], [-9.525, -2.24, 15.486], [-2.93, -11.814, 13.687], [-5.42, -14.077, 13.759], [-2.71, -7.11, 13.778], [-5.196, -9.42, 13.655], [-7.69, -11.741, 13.81], [-10.178, -14.173, 13.751], [0.02, 0.045, 13.689], [-2.471, -2.327, 13.794], [-4.966, -4.754, 13.698], [-7.466, -7.029, 13.672], [-9.96, -9.432, 13.808], [-4.746, -0.024, 13.804], [-7.235, -2.362, 13.668], [-9.72, -4.653, 13.754], [-3.059, -14.129, 10.507], [-5.552, -16.484, 10.507], [-2.832, -9.419, 10.507], [-5.325, -11.774, 10.507], [-7.817, -14.129, 10.507], [-7.138, 0.0, 10.507], [-9.63, -2.355, 10.507], [-2.606, -4.71, 10.507], [-5.098, -7.064, 10.507], [-7.591, -9.419, 10.507], [-10.083, -11.774, 10.507], [-4.872, -2.355, 10.507], [-7.364, -4.71, 10.507], [-9.857, -7.064, 10.507], [-2.946, -11.774, 8.741], [-5.438, -14.129, 8.741], [-2.719, -7.064, 8.741], [-5.212, -9.419, 8.741], [-7.704, -11.774, 8.741], [-10.197, -14.129, 8.741], [0.0, 0.0, 8.741], [-2.492, -2.355, 8.741], [-4.985, -4.71, 8.741], [-7.478, -7.064, 8.741], [-9.97, -9.419, 8.741], [-4.758, 0.0, 8.741], [-7.251, -2.355, 8.741], [-9.744, -4.71, 8.741], [-3.059, -14.129, 7.0], [-5.552, -16.484, 7.0], [-2.832, -9.419, 7.0], [-5.325, -11.774, 7.0], [-7.817, -14.129, 7.0], [-7.138, 0.0, 7.0], [-9.63, -2.355, 7.0], [-2.606, -4.71, 7.0], [-5.098, -7.064, 7.0], [-7.591, -9.419, 7.0], [-10.083, -11.774, 7.0], [-4.872, -2.355, 7.0], [-7.364, -4.71, 7.0], [-9.857, -7.064, 7.0]]}, "structure_after_dft": {"cell_A": [[-9.517, 0.0, 0.0], [-3.172, -16.484, 0.0], [0.0, 0.0, 30.782]], "symbols": ["Mo", "S", "S", "Mo", "S", "S", "Mo", "S", "S", "Mo", "S", "S", "Mo", "S", "S", "Mo", "S", "S", "Mo", "S", "S", "Mo", "S", "S", "Mo", "S", "S", "Mo", "S", "S", "Mo", "S", "S", "Mo", "S", "S", "Mo", "S", "S", "Mo", "S", "S", "Mo", "S", "S", "Mo", "S", "S", "Mo", "S", "S", "Mo", "S", "S", "Bi", "Bi", "Bi", "Bi", "Bi", "Bi", "Bi", "Bi", "Bi", "Bi", "Bi", "Bi", "Bi", "Bi", "Pd", "Pd", "Pd", "Pd", "Pd", "Pd", "Pd", "Pd", "Pd", "Pd", "Pd", "Pd", "Pd", "Pd", "Bi", "Bi", "Bi", "Bi", "Bi", "Bi", "Bi", "Bi", "Bi", "Bi", "Bi", "Bi", "Bi", "Bi", "Bi", "Bi", "Bi", "Bi", "Bi", "Bi", "Bi", "Bi", "Bi", "Bi", "Bi", "Bi", "Bi", "Bi", "Pd", "Pd", "Pd", "Pd", "Pd", "Pd", "Pd", "Pd", "Pd", "Pd", "Pd", "Pd", "Pd", "Pd", "Bi", "Bi", "Bi", "Bi", "Bi", "Bi", "Bi", "Bi", "Bi", "Bi", "Bi", "Bi", "Bi", "Bi"], "positions_A": [[-18.139, -20.062, 22.129], [-18.139, -18.233, 23.689], [-18.135, -18.23, 20.57], [-14.967, -20.055, 22.149], [-14.97, -18.222, 23.702], [-14.963, -18.222, 20.59], [-16.553, -17.31, 22.138], [-16.555, -15.479, 23.693], [-16.549, -15.477, 20.576], [-11.794, -20.06, 22.139], [-11.79, -18.23, 23.696], [-11.801, -18.229, 20.58], [-13.38, -17.309, 22.147], [-13.382, -15.476, 23.7], [-13.382, -15.477, 20.586], [-14.967, -14.56, 22.14], [-14.969, -12.728, 23.692], [-14.964, -12.728, 20.575], [-16.553, -11.815, 22.131], [-16.55, -9.986, 23.686], [-16.557, -9.983, 20.567], [-10.208, -17.317, 22.134], [-10.205, -15.487, 23.693], [-10.21, -15.489, 20.577], [-11.793, -14.568, 22.143], [-11.795, -12.736, 23.698], [-11.79, -12.741, 20.585], [-13.379, -11.817, 22.138], [-13.385, -9.986, 23.693], [-13.371, -9.986, 20.577], [-14.966, -9.07, 22.127], [-14.969, -7.241, 23.685], [-14.962, -7.237, 20.564], [-8.622, -14.567, 22.134], [-8.618, -12.736, 23.692], [-8.626, -12.737, 20.575], [-10.207, -11.821, 22.143], [-10.204, -9.988, 23.699], [-10.212, -9.992, 20.589], [-11.793, -9.071, 22.146], [-11.798, -7.238, 23.702], [-11.787, -7.24, 20.593], [-13.38, -6.323, 22.136], [-13.386, -4.493, 23.694], [-13.369, -4.489, 20.579], [-8.622, -9.071, 22.137], [-8.615, -7.24, 23.694], [-8.633, -7.238, 20.579], [-10.208, -6.321, 22.149], [-10.206, -4.488, 23.703], [-10.214, -4.489, 20.594], [-7.036, -6.324, 22.128], [-7.032, -4.496, 23.686], [-7.04, -4.493, 20.566], [-2.947, -11.797, 17.194], [-5.428, -14.077, 17.193], [-2.727, -7.102, 17.131], [-5.208, -9.402, 17.202], [-7.684, -11.726, 17.158], [-10.197, -14.174, 17.183], [0.011, 0.018, 17.206], [-2.488, -2.349, 17.132], [-4.993, -4.763, 17.179], [-7.457, -7.018, 17.182], [-9.955, -9.408, 17.122], [-4.762, -0.034, 17.162], [-7.243, -2.383, 17.209], [-9.72, -4.665, 17.141], [-2.89, -9.49, 15.394], [-5.28, -11.727, 15.403], [-2.625, -4.728, 15.393], [-5.132, -7.104, 15.371], [-7.519, -9.356, 15.39], [-10.106, -11.821, 15.421], [-3.068, -14.138, 15.414], [-2.335, 0.064, 15.422], [-4.923, -2.41, 15.401], [-7.328, -4.685, 15.372], [-9.811, -7.028, 15.387], [-7.805, -14.121, 15.431], [-7.178, -0.05, 15.412], [-9.565, -2.283, 15.397], [-2.934, -11.801, 13.632], [-5.442, -14.102, 13.656], [-2.71, -7.089, 13.668], [-5.208, -9.423, 13.596], [-7.701, -11.759, 13.682], [-10.185, -14.155, 13.672], [0.0, 0.022, 13.627], [-2.488, -2.338, 13.695], [-4.972, -4.731, 13.623], [-7.476, -7.04, 13.61], [-9.963, -9.425, 13.693], [-4.75, -0.008, 13.693], [-7.239, -2.353, 13.608], [-9.74, -4.676, 13.661], [-3.059, -14.129, 10.708], [-5.552, -16.484, 10.708], [-2.832, -9.419, 10.708], [-5.325, -11.774, 10.708], [-7.817, -14.129, 10.708], [-7.138, 0.0, 10.708], [-9.63, -2.355, 10.708], [-2.606, -4.71, 10.708], [-5.098, -7.064, 10.708], [-7.591, -9.419, 10.708], [-10.083, -11.774, 10.708], [-4.872, -2.355, 10.708], [-7.364, -4.71, 10.708], [-9.857, -7.064, 10.708], [-2.946, -11.774, 8.948], [-5.438, -14.129, 8.948], [-2.719, -7.064, 8.948], [-5.212, -9.419, 8.948], [-7.704, -11.774, 8.948], [-10.197, -14.129, 8.948], [0.0, 0.0, 8.948], [-2.492, -2.355, 8.948], [-4.985, -4.71, 8.948], [-7.478, -7.064, 8.948], [-9.97, -9.419, 8.948], [-4.758, 0.0, 8.948], [-7.251, -2.355, 8.948], [-9.744, -4.71, 8.948], [-3.059, -14.129, 7.19], [-5.552, -16.484, 7.19], [-2.832, -9.419, 7.19], [-5.325, -11.774, 7.19], [-7.817, -14.129, 7.19], [-7.138, 0.0, 7.19], [-9.63, -2.355, 7.19], [-2.606, -4.71, 7.19], [-5.098, -7.064, 7.19], [-7.591, -9.419, 7.19], [-10.083, -11.774, 7.19], [-4.872, -2.355, 7.19], [-7.364, -4.71, 7.19], [-9.857, -7.064, 7.19]]}}, {"contact_thickness": "2 layers", "contact_strains": [0.01, -0.0004], "area_A2": 183.02, "weight": 0.518, "values": {"electron_barrier_eV": 0.229, "hole_barrier_eV": 1.848, "work_function_of_slab_underside_eV": 3.806, "vacuum_level_change_on_adding_sheet_eV": 0.666, "rigid_work_of_separation_J_per_m2": 0.375, "spacing_between_outer_planes_A": 3.382}, "largest_force_eV_per_A": 0.036, "structure_from_learned_potential": {"cell_A": [[-4.758, -8.242, 0.0], [14.275, -13.736, 0.0], [0.0, 0.0, 30.645]], "symbols": ["Mo", "S", "S", "Mo", "S", "S", "Mo", "S", "S", "Mo", "S", "S", "Mo", "S", "S", "Mo", "S", "S", "Mo", "S", "S", "Mo", "S", "S", "Mo", "S", "S", "Mo", "S", "S", "Mo", "S", "S", "Mo", "S", "S", "Mo", "S", "S", "Mo", "S", "S", "Mo", "S", "S", "Mo", "S", "S", "Mo", "S", "S", "Mo", "S", "S", "Mo", "S", "S", "Mo", "S", "S", "Mo", "S", "S", "Bi", "Bi", "Bi", "Bi", "Bi", "Bi", "Bi", "Bi", "Bi", "Bi", "Bi", "Bi", "Bi", "Bi", "Bi", "Bi", "Pd", "Pd", "Pd", "Pd", "Pd", "Pd", "Pd", "Pd", "Pd", "Pd", "Pd", "Pd", "Pd", "Pd", "Pd", "Pd", "Bi", "Bi", "Bi", "Bi", "Bi", "Bi", "Bi", "Bi", "Bi", "Bi", "Bi", "Bi", "Bi", "Bi", "Bi", "Bi", "Bi", "Bi", "Bi", "Bi", "Bi", "Bi", "Bi", "Bi", "Bi", "Bi", "Bi", "Bi", "Bi", "Bi", "Bi", "Bi", "Pd", "Pd", "Pd", "Pd", "Pd", "Pd", "Pd", "Pd", "Pd", "Pd", "Pd", "Pd", "Pd", "Pd", "Pd", "Pd", "Bi", "Bi", "Bi", "Bi", "Bi", "Bi", "Bi", "Bi", "Bi", "Bi", "Bi", "Bi", "Bi", "Bi", "Bi", "Bi"], "positions_A": [[4.02, -24.074, 22.074], [4.019, -22.243, 23.633], [4.026, -22.237, 20.522], [2.436, -21.326, 22.074], [2.435, -19.496, 23.637], [2.439, -19.487, 20.531], [0.85, -18.578, 22.08], [0.851, -16.748, 23.641], [0.845, -16.742, 20.534], [-0.739, -15.832, 22.086], [-0.735, -14.0, 23.644], [-0.743, -13.999, 20.538], [10.366, -29.57, 22.086], [10.364, -27.738, 23.645], [10.363, -27.734, 20.536], [8.778, -26.821, 22.085], [8.777, -24.989, 23.641], [8.781, -24.988, 20.531], [7.193, -24.074, 22.08], [7.192, -22.245, 23.641], [7.2, -22.242, 20.531], [5.61, -21.328, 22.082], [5.608, -19.496, 23.642], [5.614, -19.495, 20.537], [4.023, -18.578, 22.083], [4.023, -16.746, 23.638], [4.02, -16.749, 20.528], [2.435, -15.832, 22.081], [2.438, -13.999, 23.637], [2.434, -14.002, 20.526], [0.85, -13.086, 22.082], [0.852, -11.254, 23.638], [0.852, -11.256, 20.526], [11.951, -26.821, 22.088], [11.954, -24.989, 23.644], [11.955, -24.992, 20.535], [10.368, -24.076, 22.085], [10.368, -22.245, 23.645], [10.374, -22.246, 20.537], [8.782, -21.33, 22.087], [8.781, -19.495, 23.644], [8.785, -19.501, 20.539], [7.196, -18.581, 22.085], [7.194, -16.744, 23.635], [7.194, -16.753, 20.525], [5.608, -15.833, 22.076], [5.607, -14.0, 23.632], [5.609, -14.002, 20.52], [4.023, -13.085, 22.074], [4.021, -11.255, 23.635], [4.027, -11.25, 20.523], [2.437, -10.338, 22.078], [2.435, -8.51, 23.642], [2.434, -8.502, 20.532], [13.541, -24.076, 22.084], [13.54, -22.245, 23.644], [13.543, -22.243, 20.533], [11.955, -21.329, 22.086], [11.951, -19.494, 23.643], [11.953, -19.496, 20.533], [10.367, -18.58, 22.083], [10.362, -16.745, 23.636], [10.366, -16.749, 20.524], [-0.026, 0.01, 17.162], [-2.365, -4.101, 17.046], [0.97, -3.26, 17.15], [-1.519, -7.32, 17.125], [1.807, -6.535, 17.176], [5.036, -5.632, 17.187], [-0.596, -10.621, 17.062], [2.728, -9.798, 17.043], [5.942, -8.919, 17.074], [3.589, -13.07, 17.102], [6.844, -12.197, 17.185], [10.125, -11.337, 17.068], [4.465, -16.305, 16.996], [7.702, -15.438, 17.116], [10.983, -14.554, 17.016], [8.671, -18.701, 17.163], [-1.034, -2.074, 15.407], [-3.645, -6.232, 15.401], [-0.169, -5.321, 15.422], [-2.755, -9.353, 15.421], [0.57, -8.484, 15.425], [3.89, -7.605, 15.407], [2.985, -4.557, 15.415], [1.492, -11.938, 15.399], [4.874, -11.087, 15.381], [7.0, -6.775, 15.388], [5.719, -14.144, 15.363], [8.787, -13.358, 15.369], [7.969, -10.252, 15.382], [6.694, -17.578, 15.379], [9.72, -16.66, 15.378], [12.296, -12.441, 15.386], [-0.016, -0.002, 13.623], [-2.348, -4.1, 13.728], [0.974, -3.27, 13.664], [-1.517, -7.322, 13.687], [1.799, -6.543, 13.629], [5.022, -5.62, 13.597], [-0.6, -10.602, 13.734], [2.712, -9.793, 13.743], [5.933, -8.905, 13.682], [3.577, -13.065, 13.649], [6.846, -12.179, 13.551], [10.136, -11.332, 13.673], [4.454, -16.316, 13.746], [7.705, -15.443, 13.629], [10.994, -14.562, 13.731], [8.684, -18.709, 13.594], [-3.569, -6.181, 10.457], [-1.19, -2.06, 10.457], [-2.677, -9.444, 10.457], [-0.297, -5.323, 10.457], [2.974, -4.464, 10.457], [1.487, -11.848, 10.457], [0.595, -8.585, 10.457], [3.866, -7.727, 10.457], [7.138, -6.868, 10.457], [4.758, -10.989, 10.457], [8.03, -10.131, 10.457], [6.543, -17.514, 10.457], [5.651, -14.252, 10.457], [8.922, -13.393, 10.457], [12.194, -12.534, 10.457], [9.814, -16.655, 10.457], [0.0, 0.0, 8.714], [-2.379, -4.121, 8.714], [0.892, -3.262, 8.714], [-1.487, -7.383, 8.714], [1.784, -6.525, 8.714], [5.056, -5.666, 8.714], [-0.595, -10.646, 8.714], [2.677, -9.787, 8.714], [5.948, -8.929, 8.714], [3.569, -13.05, 8.714], [6.84, -12.191, 8.714], [10.112, -11.333, 8.714], [4.461, -16.312, 8.714], [7.732, -15.454, 8.714], [11.004, -14.595, 8.714], [8.625, -18.716, 8.714], [-3.569, -6.181, 7.0], [-1.19, -2.06, 7.0], [-2.677, -9.444, 7.0], [-0.297, -5.323, 7.0], [2.974, -4.464, 7.0], [1.487, -11.848, 7.0], [0.595, -8.585, 7.0], [3.866, -7.727, 7.0], [7.138, -6.868, 7.0], [4.758, -10.989, 7.0], [8.03, -10.131, 7.0], [6.543, -17.514, 7.0], [5.651, -14.252, 7.0], [8.922, -13.393, 7.0], [12.194, -12.534, 7.0], [9.814, -16.655, 7.0]]}, "structure_after_dft": {"cell_A": [[-4.758, -8.242, 0.0], [14.275, -13.736, 0.0], [0.0, 0.0, 30.645]], "symbols": ["Mo", "S", "S", "Mo", "S", "S", "Mo", "S", "S", "Mo", "S", "S", "Mo", "S", "S", "Mo", "S", "S", "Mo", "S", "S", "Mo", "S", "S", "Mo", "S", "S", "Mo", "S", "S", "Mo", "S", "S", "Mo", "S", "S", "Mo", "S", "S", "Mo", "S", "S", "Mo", "S", "S", "Mo", "S", "S", "Mo", "S", "S", "Mo", "S", "S", "Mo", "S", "S", "Mo", "S", "S", "Mo", "S", "S", "Bi", "Bi", "Bi", "Bi", "Bi", "Bi", "Bi", "Bi", "Bi", "Bi", "Bi", "Bi", "Bi", "Bi", "Bi", "Bi", "Pd", "Pd", "Pd", "Pd", "Pd", "Pd", "Pd", "Pd", "Pd", "Pd", "Pd", "Pd", "Pd", "Pd", "Pd", "Pd", "Bi", "Bi", "Bi", "Bi", "Bi", "Bi", "Bi", "Bi", "Bi", "Bi", "Bi", "Bi", "Bi", "Bi", "Bi", "Bi", "Bi", "Bi", "Bi", "Bi", "Bi", "Bi", "Bi", "Bi", "Bi", "Bi", "Bi", "Bi", "Bi", "Bi", "Bi", "Bi", "Pd", "Pd", "Pd", "Pd", "Pd", "Pd", "Pd", "Pd", "Pd", "Pd", "Pd", "Pd", "Pd", "Pd", "Pd", "Pd", "Bi", "Bi", "Bi", "Bi", "Bi", "Bi", "Bi", "Bi", "Bi", "Bi", "Bi", "Bi", "Bi", "Bi", "Bi", "Bi"], "positions_A": [[4.022, -24.072, 21.981], [4.019, -22.243, 23.541], [4.029, -22.235, 20.421], [2.438, -21.325, 21.981], [2.434, -19.5, 23.55], [2.445, -19.483, 20.437], [0.852, -18.578, 21.993], [0.85, -16.748, 23.554], [0.848, -16.741, 20.446], [-0.737, -15.829, 21.999], [-0.734, -13.995, 23.551], [-0.743, -14.0, 20.438], [10.368, -29.566, 21.993], [10.364, -27.734, 23.55], [10.361, -27.73, 20.436], [8.778, -26.817, 21.992], [8.778, -24.987, 23.548], [8.78, -24.985, 20.43], [7.194, -24.072, 21.989], [7.196, -22.246, 23.553], [7.205, -22.236, 20.439], [5.613, -21.327, 21.996], [5.614, -19.498, 23.56], [5.616, -19.493, 20.452], [4.027, -18.58, 22.006], [4.028, -16.742, 23.554], [4.02, -16.755, 20.444], [2.438, -15.831, 21.999], [2.441, -13.994, 23.544], [2.434, -14.008, 20.426], [0.852, -13.085, 21.988], [0.857, -11.254, 23.543], [0.856, -11.256, 20.424], [11.952, -26.819, 21.995], [11.958, -24.988, 23.55], [11.956, -24.99, 20.433], [10.37, -24.075, 21.995], [10.376, -22.246, 23.556], [10.377, -22.244, 20.444], [8.788, -21.33, 22.004], [8.789, -19.493, 23.557], [8.785, -19.504, 20.446], [7.2, -18.58, 22.002], [7.198, -16.74, 23.546], [7.193, -16.757, 20.428], [5.611, -15.831, 21.987], [5.609, -13.997, 23.536], [5.611, -14.003, 20.414], [4.025, -13.084, 21.978], [4.022, -11.256, 23.539], [4.03, -11.248, 20.42], [2.44, -10.336, 21.984], [2.435, -8.508, 23.548], [2.438, -8.497, 20.433], [13.545, -24.075, 21.991], [13.546, -22.244, 23.55], [13.545, -22.244, 20.433], [11.96, -21.327, 21.998], [11.954, -19.492, 23.55], [11.953, -19.497, 20.432], [10.37, -18.578, 21.992], [10.364, -16.743, 23.542], [10.366, -16.747, 20.422], [0.017, -0.007, 17.044], [-2.413, -4.088, 17.086], [0.893, -3.257, 17.084], [-1.481, -7.38, 17.065], [1.765, -6.506, 17.061], [5.073, -5.656, 17.052], [-0.551, -10.659, 17.08], [2.711, -9.804, 17.058], [5.955, -8.925, 17.01], [3.599, -13.054, 17.063], [6.842, -12.198, 17.045], [10.117, -11.328, 17.005], [4.478, -16.298, 17.009], [7.726, -15.429, 17.065], [10.982, -14.582, 17.045], [8.624, -18.69, 17.046], [-1.18, -2.087, 15.332], [-3.552, -6.156, 15.334], [-0.342, -5.276, 15.347], [-2.622, -9.48, 15.345], [0.619, -8.609, 15.343], [3.828, -7.697, 15.329], [2.981, -4.441, 15.342], [1.52, -11.852, 15.315], [4.758, -11.027, 15.294], [7.142, -6.814, 15.301], [5.667, -14.223, 15.277], [8.888, -13.408, 15.286], [8.014, -10.148, 15.29], [6.587, -17.476, 15.292], [9.795, -16.634, 15.301], [12.232, -12.541, 15.314], [0.032, -0.014, 13.613], [-2.393, -4.104, 13.576], [0.9, -3.262, 13.59], [-1.48, -7.381, 13.609], [1.758, -6.503, 13.611], [5.044, -5.651, 13.586], [-0.57, -10.651, 13.583], [2.694, -9.783, 13.58], [5.938, -8.91, 13.599], [3.574, -13.047, 13.541], [6.842, -12.184, 13.544], [10.126, -11.328, 13.595], [4.465, -16.305, 13.583], [7.738, -15.444, 13.536], [11.008, -14.582, 13.58], [8.641, -18.715, 13.58], [-3.569, -6.181, 10.669], [-1.19, -2.06, 10.669], [-2.677, -9.444, 10.669], [-0.297, -5.323, 10.669], [2.974, -4.464, 10.669], [1.487, -11.848, 10.669], [0.595, -8.585, 10.669], [3.866, -7.727, 10.669], [7.138, -6.868, 10.669], [4.758, -10.989, 10.669], [8.03, -10.131, 10.669], [6.543, -17.514, 10.669], [5.651, -14.252, 10.669], [8.922, -13.393, 10.669], [12.194, -12.534, 10.669], [9.814, -16.655, 10.669], [0.0, 0.0, 8.93], [-2.379, -4.121, 8.93], [0.892, -3.262, 8.93], [-1.487, -7.383, 8.93], [1.784, -6.525, 8.93], [5.056, -5.666, 8.93], [-0.595, -10.646, 8.93], [2.677, -9.787, 8.93], [5.948, -8.929, 8.93], [3.569, -13.05, 8.93], [6.84, -12.191, 8.93], [10.112, -11.333, 8.93], [4.461, -16.312, 8.93], [7.732, -15.454, 8.93], [11.004, -14.595, 8.93], [8.625, -18.716, 8.93], [-3.569, -6.181, 7.202], [-1.19, -2.06, 7.202], [-2.677, -9.444, 7.202], [-0.297, -5.323, 7.202], [2.974, -4.464, 7.202], [1.487, -11.848, 7.202], [0.595, -8.585, 7.202], [3.866, -7.727, 7.202], [7.138, -6.868, 7.202], [4.758, -10.989, 7.202], [8.03, -10.131, 7.202], [6.543, -17.514, 7.202], [5.651, -14.252, 7.202], [8.922, -13.393, 7.202], [12.194, -12.534, 7.202], [9.814, -16.655, 7.202]]}}], "notes_on_the_results": {"notes": ["in the first cell, the contact's top layer has distorted, by up to 0.10 Å, as in a charge density wave that fits this cell or by the sheet's pull, while the slab's bottom was held flat, so the barriers and the step in the vacuum level include any change that this makes in the contact", "in the second cell, the contact's top layer has distorted, by up to 0.07 Å, as in a charge density wave that fits this cell or by the sheet's pull, while the slab's bottom was held flat, so the barriers and the step in the vacuum level include any change that this makes in the contact", "in the slab's own method the sheet's conduction edge lies at +0.07 eV from the Fermi level, so with 0.1 eV of smearing electrons enter that band and hold the Fermi level there; the electron barrier uses HSE06's edge with its spin–orbit shift, which lies at +0.17 eV from that one"]}, "run_times": ["starting structure from the learned potential PET-MAD, 2 runs (138 to 159 atoms): 51 to 96 s each on 16 vCPUs (AMD EPYC, Intel Xeon).", "r²SCAN+rVV10 relaxation in our DFT code, 2 runs (138 to 159 atoms): 911 to 2,853 s each on 60 vCPUs (AMD EPYC).", "r²SCAN+rVV10 single point in our DFT code, 2 runs (138 to 159 atoms): 211 to 577 s each on 60 vCPUs (AMD EPYC).", "r²SCAN+rVV10 single points on the whole and its two parts in our DFT code, 2 runs (138 to 159 atoms): 235 to 413 s each on 60 vCPUs (AMD EPYC)."]}